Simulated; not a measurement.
{"formula": "MnAl2O4", "space_group": "Imma", "property": "relaxed structure and formation energy", "method": {"name": "r²SCAN+U (U = 1.7 eV on Mn)", "program": "dft", "known_error": "On oxides and halides with a U in our tests, it missed measured formation enthalpies by 0.03 eV per atom and volumes by 1% on average. Its competing phases and elements may have used any of our builds. Put on one zero, their energies agreed within 0.13 meV per atom in nine of ten, but about one magnetic run in fifty ended in another state."}, "notes": ["A learned potential took the relaxation's first steps, and DFT finished it. No distortion of lower symmetry was looked for, except any that an order of spins or orbitals brings, so the crystal may be unstable against one.", "The hull is built from a list of measured and predicted phases of these elements, in the same method. Most of those were relaxed by a learned potential and then loosely by DFT, which in a few left the potential's cell as it was.", "The energies of the metals with a U, and of O₂, F₂ and Cl₂, each have a shift that is fitted to measured formation enthalpies.", "A label such as Al1 counts that element's sites, in the structure's order.", "The formation energy is relative to Mn's fitted energy, fcc Al and O₂'s fitted energy.", "Its gap is called direct or indirect in the zone of the magnetic cell, which is twice as large as the crystal's primitive cell and folds its bands.", "In our tests on oxides of divalent Mn or Ni, the gap in r²SCAN with a U was mostly too narrow, by up to 1.8 eV.", "r²SCAN+U can choose the wrong magnetic order, or give one to a crystal that really has none."], "values": {"formation_energy_eV_per_atom": -2.899, "energy_above_hull_meV_per_atom": 125, "band_gap_eV": 2.24, "gap_is_direct": true, "least_direct_gap_eV": 2.24, "density_g_per_cm3": 4.16, "volume_Å3_per_atom": 9.86, "magnetic_order": "antiferromagnetic", "kind_of_order_is_decided_in_this_method": true, "net_moment_μB_per_formula_unit": 0.0, "dimensions_of_bonding": 3, "is_polar": false, "nearest_neighbours_Å": {"Al–O": 1.78, "Mn–O": 2.1}, "neighbours": {"Mn": "6 O (4 at 2.10 and 2 at 2.14 Å) and 2 Mn at 2.84 Å [MnO₆ octahedron, angles 84 to 96°]", "Al1": "6 O (2 at 1.89 and 4 at 1.99 Å) [AlO₆ octahedron, angles 85 to 95°]", "Al2": "4 O (2 at 1.78 and 2 at 1.84 Å) [AlO₄ tetrahedron, angles 104 to 111°]", "O1": "2 Al at 1.78 and 1.89 Å (130° apart) and 2 Mn at 2.10 Å", "O2": "3 Al (1 at 1.84 and 2 at 1.99 Å) and 1 Mn at 2.14 Å"}, "shortest_distances_of_other_pairs_Å": {"Mn–Al": 2.91, "Al–Al": 2.94}, "lowest_mixture_of_other_formulas": [{"formula": "Al2O3", "space_group": "R-3c", "share_of_atoms": 0.714, "formation_energy_eV_per_atom": -3.397, "structure_is_from": "the Materials Project"}, {"formula": "MnO", "space_group": "Fm-3m", "share_of_atoms": 0.286, "formation_energy_eV_per_atom": -1.97, "structure_is_from": "the Materials Project"}], "energy_above_that_mixture_meV_per_atom": 90}, "measured": ["Measured on MnAl2O4 (galaxite, Fd-3m): density 4.077 g/cm³.", "Measured on MnAl2O4 (galaxite, Fd-3m): density 4.078 g/cm³ (X-ray density).", "Measured on MnAl2O4 (spinel, Fd-3m): density 4.08 g/cm³ (X-ray density).", "Measured on MnAl2O4 (Fd-3m): formation enthalpy -2100 kJ/mol (298 K).", "Measured on MnAl2O4 (Fd-3m): formation enthalpy -2100 kJ/mol (298 K, thermochemical tables)."], "structure": {"cell": {"a": 5.682, "b": 5.88, "c": 8.263}, "sites": [["Mn", "4c", 0.25, 0.25, 0.25], ["Al", "4a", 0, 0, 0], ["Al", "4e", 0, 0.25, 0.6381], ["O", "8h", 0, 0.0119, 0.7714], ["O", "8i", 0.236, 0.25, 0.9915]], "relaxed_in": "r²SCAN+U (U = 1.7 eV on Mn)", "before_relaxation": {"source": "a guess, made by putting other elements into another crystal's structure, and relaxing or resizing it with learned potentials", "space_group": "Imma", "cell": {"a": 5.72, "b": 5.864, "c": 8.222}, "sites": [["Mn", "4c", 0.25, 0.25, 0.25], ["Al", "4a", 0, 0, 0], ["Al", "4e", 0, 0.25, 0.6374], ["O", "8h", 0, 0.0114, 0.7708], ["O", "8i", 0.2357, 0.25, 0.9904]]}}, "notes_on_the_results": {"notes": ["Through its 6 O, Mn shares edges with 2 Mn and 4 Al, and corners with 6 Al. Through its 6 O, Al1 shares edges with 4 Mn and 2 Al, and corners with 6 Al (Al–O–Al 125 to 130°). Through its 4 O, Al2 shares corners with 6 Mn and 6 Al (Al–O–Al 125 to 130°).", "The crystal lies 125 meV per atom above another structure of this formula, one from the Materials Project in space group Fd-3m. That structure has a formation energy of −3.024 eV per atom and 9.9 Å³ per atom, and is listed with 14 atoms in its primitive cell. On its own mesh of k-points, that structure's gap is 3.7 eV in r²SCAN+U (a full calculation may find another magnetic order, and a gap that differs by about 1 eV). The Materials Project or the COD lists a sample in that space group.", "The relaxed crystal is itself among the listed phases, one built by analogy with a form of NiAl₂O₄.", "Occupations of the d shells' natural orbitals, out of 1 for each spin, with U = 1.7 eV on Mn: Mn, majority 1.00, 0.99 × 4 and minority 0.11 × 2, 0.04, 0.03 × 2."]}, "run_times": {"relaxation_and_ground_state": ["The learned potential PET-OMat, first guess at the structure, which DFT may not use (14 atoms): 10 s on 4 vCPUs (AMD EPYC).", "r²SCAN+U single point, 11 runs (spin-polarised): from 8 s (14 atoms, 48 k-points, light settings) to 16 s (28 atoms, 32 k-points, light settings) on 4 vCPUs (AMD EPYC), summing to 2.0 min.", "r²SCAN+U single point, 2 runs (spin-polarised): 7 s (14 atoms, 300 k-points) and 13 s (28 atoms, 150 k-points) on 16 vCPUs (AMD EPYC).", "r²SCAN+U relaxation, 2 runs (spin-polarised, 5 steps): 13 s (14 atoms, 4×4×4 k-mesh) and 13 s (28 atoms, 36 k-points) on 16 vCPUs (AMD EPYC).", "r²SCAN+U single point with band energies, 2 runs (28 atoms, 150 k-points, spin-polarised): 18 s (bands at 4 k-points) and 23 s (bands at 72 k-points) on 16 vCPUs (AMD EPYC).", "Together these used 32 vCPU-minutes."]}}